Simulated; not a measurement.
{"formula": "Gd4FeO4Se4", "space_group": "C2/m", "property": "electric field gradients and quadrupole couplings", "method": {"name": "r²SCAN", "program": "dft", "known_error": "In our tests on 74 crystals, none a known magnet or with a U, 83 quadrupole couplings lay typically 10% from the measured ones, but small ones can be far off, and in four salts with nearly degenerate d orbitals Fe's Mössbauer splittings were mostly 1.6 to 3 times too large."}, "notes": ["The gradients are for atoms at rest. Vzz is the tensor's principal value of largest size. A coupling is the size of eQVzz/h, for the isotope's tabulated quadrupole moment Q (Stone, IAEA, INDC(NDS)-0833, 2021). A site's number counts its element's sites in the structure's order.", "Spin–orbit coupling is left out, which can move the gradients at and beside Gd. In our tests it moved some heavy elements' by next to nothing, and Bi's in Bi₂Se₃ by over half.", "The gradient at Gd1 and Gd2 is less sure than the known error says: in our tests on three metals, Gd's was 0.4 to 1.6 times the measured one.", "The gradients are those of the magnetic state, whose order, uneven filling of the orbitals or slight distortion can give a site a gradient or an asymmetry that the structure's symmetry forbids. Where it makes a site's atoms differ, the largest is given. An NQR line leaves out the hyperfine field of that order, which would split it.", "The remaining notes are on the crystal's structure and ground state.", "Without a U, r²SCAN can turn an insulating sulfide or selenide with moments into a metal, as r²SCAN did GaV₄S₈ in our tests, though most such metals had no gap in HSE06 either.", "r²SCAN can give a metal moments that are too large, or that the real one lacks, and can choose the wrong order."], "caution": "The crystal's structure or ground state is in some doubt; see the notes after the results.", "structure": {"cell": {"a": 15.675, "b": 3.828, "c": 9.905, "beta": 120.04}, "sites": [["Gd", "4i", 0.2186, 0, 0.327], ["Gd", "4i", 0.4816, 0, 0.6855], ["Fe", "2a", 0, 0, 0], ["O", "4i", 0.0469, 0, 0.2211], ["O", "4i", 0.319, 0, 0.5891], ["Se", "4i", 0.1146, 0, 0.6336], ["Se", "4i", 0.3742, 0, 0.9661]], "relaxed_in": "r²SCAN", "starting_structure": "a calculated one from the Open Quantum Materials Database"}, "values": {"sites": {"Gd1": {"Vzz_1e21_V_per_m2": 11.1, "asymmetry": 0.22, "isotope": "155Gd", "quadrupole_coupling_size_MHz": 340, "highest_NQR_line_MHz": 172}, "Gd2": {"Vzz_1e21_V_per_m2": 21.3, "asymmetry": 0.16, "isotope": "155Gd", "quadrupole_coupling_size_MHz": 654, "highest_NQR_line_MHz": 329}, "Fe": {"Vzz_1e21_V_per_m2": -7.63, "asymmetry": 0.12}, "O1": {"Vzz_1e21_V_per_m2": 3.05, "asymmetry": 0.15, "Vzz_axis": "towards a neighbouring Fe", "isotope": "17O", "quadrupole_coupling_size_MHz": 1.89, "highest_NQR_line_MHz": 0.565}, "O2": {"Vzz_1e21_V_per_m2": 0.92, "asymmetry": 0.13, "Vzz_axis": "at 53° to its shortest bond (to Gd)", "isotope": "17O", "quadrupole_coupling_size_MHz": 0.57, "highest_NQR_line_MHz": 0.17}, "Se1": {"Vzz_1e21_V_per_m2": 16.5, "asymmetry": 0.24}, "Se2": {"Vzz_1e21_V_per_m2": -16.5, "asymmetry": 0.44}}}, "ground_state": {"method": "r²SCAN", "program": "dft", "energy_above_hull_meV_per_atom": 86, "magnetic_order": "antiferromagnetic"}, "notes_on_the_results": {"notes": ["By Löwdin's projections, O1's p orbital along the axis of Vzz holds 1.65 electrons, and the two across it 1.68 each on average; O2's p orbital along the axis of Vzz holds 1.64 electrons, and the two across it 1.65 each on average. These counts move charge from anions to cations, so they compare only between sites with like neighbours, and to about 0.03 electron. In our tests an imbalance of under 0.2 electron followed the gradient poorly.", "At Gd1, Gd2, Fe, Se1 and Se2, a coarser mesh of k-points may change the gradient by up to a quarter, or by 0.04 × 10²¹ V/m² where it is small.", "The remaining notes are on the crystal's structure and ground state.", "Started from a learned potential's guess instead, DFT relaxes the crystal into another form, with space group C2/m and 18.58 Å³ per atom, which is 8 meV per atom lower, and which the energy above the hull doesn't count.", "In its magnetic order, a distortion shifts atoms by up to 0.03 Å, which is averaged out in the structure that is given.", "The ground state's Fermi level lies about 0.4 eV below a gap of about 0.3 eV, with 2 holes between them for every 26 atoms."]}, "run_times": {"this_property": ["r²SCAN single point with electric field gradients, 2 runs (26 atoms, spin-polarised): 4.6 min (120 k-points) and 6.5 min (210 k-points) on 16 vCPUs (Intel Xeon).", "r²SCAN single point (26 atoms, 200 k-points, spin-polarised): 7.7 min on 16 vCPUs (Intel Xeon).", "Together these used 5.0 vCPU-hours."]}}